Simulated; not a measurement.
{"formula": "KLiPuBr5", "space_group": "C2/c", "property": "magnetic ground state among collinear orders", "method": {"name": "r²SCAN+rVV10", "program": "dft", "known_error": "On compounds of Ce, Yb and the actinides in our tests, it told rightly whether a magnet has a net moment or is an antiferromagnet in 29 of 41, and gave moments to 30 of 43 that have no magnetic order."}, "notes": ["The moments are spins alone, and a site's is that within a sphere whose radius is about 0.4 of its atom's shortest bond.", "The values with spin–orbit coupling rest on a further run, with no atom moved and the spins started along c. All the others leave it out. A small change in an actinide's spin doesn't show that the coupling matters little.", "A partly filled 5f shell has several states in r²SCAN, and a calculation can end in one that is up to 0.1 eV per atom above the lowest, with another gap and another ranking of the magnetic orders.", "The moments on plutonium are the spins alone, without the orbital moment, which opposes the spin and is usually as large or larger. The real moments on plutonium, and their order, may be quite different, or they may vanish. With five 5f electrons plutonium's real moment is about 1 μB at most, and with six it is zero, so a larger spin here doesn't mean a larger real moment.", "r²SCAN puts the filled 5f levels of plutonium too high and the empty ones too low, so the real gap may be much wider than r²SCAN's, as it was by 1.5 to 2 eV in our tests of three dioxides.", "With spin–orbit coupling a gap in r²SCAN+rVV10 is usually too narrow, so it needn't be nearer the real one than the gap without."], "caution": "Some of these results are doubtful; see the notes after them.", "structure": {"cell": {"a": 9.038, "b": 12.521, "c": 10.267, "beta": 111.47}, "sites": [["K", "4e", 0, 0.3668, 0.25], ["Li", "4e", 0, 0.6879, 0.25], ["Pu", "4a", 0, 0, 0], ["Br", "4e", 0, 0.1045, 0.25], ["Br", "8f", 0.1308, 0.1996, 0.624], ["Br", "8f", 0.1817, 0.4289, 0.9489]], "relaxed_in": "r²SCAN+rVV10", "starting_structure": "a calculated one from the Alexandria database"}, "values": {"magnetic_order": "ferromagnetic", "kind_of_order_is_decided_in_this_method": false, "net_moment_μB_per_formula_unit": 5.0, "magnetisation_T": 0.22, "site_moments_μB": {"Pu": 4.8}, "with_spin_orbit": {"sizes_of_spin_moments_μB": {"Pu": 4.64}, "net_spin_moment_μB_per_formula_unit": 4.86}, "without_it_on_the_same_k_points": {"sizes_of_spin_moments_μB": {"Pu": 4.8}, "net_spin_moment_μB_per_formula_unit": 5.0}, "list_of_orders": [{"order": "spins opposed in none of the Pu–Pu pairs at 5.13 Å and all at 7.72 Å", "energy_meV_per_magnetic_atom": -0.2}, {"order": "parallel spins", "energy_meV_per_magnetic_atom": 0}, {"order": "spins opposed in none of the Pu–Pu pairs at 5.13 Å and half at 7.72 Å", "energy_meV_per_magnetic_atom": 0.0}, {"order": "spins opposed in half of the Pu–Pu pairs at 5.13 Å and all at 7.72 Å", "energy_meV_per_magnetic_atom": 1.3}, {"order": "spins opposed in all of the Pu–Pu pairs at 5.13 Å and none at 7.72 Å", "energy_meV_per_magnetic_atom": 2.8}]}, "ground_state": {"method": "r²SCAN+rVV10", "program": "dft", "energy_above_hull_meV_per_atom": 59}, "notes_on_the_results": {"notes": ["By their coarse meshes of k-points, the list's energies can be several meV off.", "The magnetic order is undecided, since the lowest states are too close to rank with confidence. One of them has opposed spins and no net moment, and the values are for another.", "This is the lowest state found from seven collinear starts. The list's distances and energies, per Pu, are from rougher runs with fewer k-points, on the structure relaxed from parallel spins. With the full k-points, and relaxed only where that promised a gain, the best other state lies 0.2 meV per Pu higher. The list leaves out further states, from +1.5 up."]}}